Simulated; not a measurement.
{"material": "amorphous Si₄₇Y₃₁Al₂₂ oxide", "nominal_atomic_percent": {"Al": 8.04, "O": 63.44, "Si": 17.18, "Y": 11.33}, "how_its_cells_were_made": "The learned potential PET-MAD-S 1.6 cooled 6 melts of about 101 atoms (starting temperature 3600 to 4300 K) at 79 to 94 K/ps, with its pressure corrected to DFT's, to 45% of their starting temperature, and then to 300 K in a few ps. VASP, in r²SCAN+rVV10 without spin, then relaxed each glass's atoms and volume at 0 K. Springs kept the hot anions from pairing. So fast a quench leaves more disorder than a real glass has, and the composition may really crystallise or unmix.", "cells": 6, "density": {"method": "The volume that VASP's r²SCAN+rVV10 gave after the learned potential's quench.", "known_error": "It was 4% from the measured density (root mean square) in 45 oxide glasses and dense films.", "g_per_cm3": 3.51}, "thermal_conductivity": {"method": "Calculated by the harmonic theory of Allen and Feldman, in r²SCAN+rVV10 without spin, by our plane-wave PAW DFT code. That relaxed each cell's atoms again at its volume, to 0.003 eV/Å, and found its force constants by perturbation theory, at 500 eV and Γ. They were interpolated to 4×4×4 wavevectors, with the long-ranged forces of the Born charges. A mode's diffusivity sums its couplings to the others by the heat flux, and we gave that sum's delta function a Gaussian's standard deviation of 1.3 to 1.4 meV, which is four spacings of the lower half of the modes. The modes have Bose–Einstein statistics, and the structure is frozen at every temperature. Anharmonicity, the long free paths of sound waves, any electrons' heat and a film's interfaces are left out.", "known_error": "It usually reads low, and it failed its check on films. For about 55 bulk oxide glasses at room temperature, it gave a median 0.8 of the measured value, and 0.65 to 1.1 for eight in ten. About a quarter of those were measured as diffusivities, which we multiplied by our own heat capacities. For 19 oxide and nitride films the median was 0.8 too, but that range was 0.5 to 1.6, and it predicted the changes between one laboratory's films no better than assuming none. In–Zn and In–Ga–Zn oxides read 0.45 to 0.75, and no oxide of Hf or Zr could be checked. Other temperatures are nearly unchecked, and the cold values can be much lower still, as Si₃N₄'s was at 100 K.", "numerical_tests": "In tests on three to fourteen oxide cells each, other k-points, a higher cutoff or HSE06 moved the value at 300 K by under 2%. Twice the atoms moved Al₂O₃'s by 2%, and SiO₂'s by −1 ± 8%. VASP's force constants, with our own sum, agreed within 3% in two cells.", "at_300_k_w_per_m_k": 0.82, "its_standard_error_over_the_cells": 0.02, "by_cell_at_300_k_w_per_m_k": {"1": 0.842, "2": 0.83, "3": 0.812, "4": 0.79, "5": 0.893, "6": 0.753}, "thermal_diffusivity_at_300_k_mm2_per_s": 0.386, "by_temperature_w_per_m_k": {"100 K": 0.417, "150 K": 0.575, "200 K": 0.685, "250 K": 0.763, "300 K": 0.82, "400 K": 0.896, "500 K": 0.942, "600 K": 0.971}}, "minimum_thermal_conductivity": {"method": "Cahill and Pohl's formula, for comparison, with the speeds of sound from Voigt's averages of VASP's r²SCAN+rVV10 elastic constants. For those a learned potential proposed how the ions follow a strain.", "known_error": "For about 75 oxides and nitrides, the value at 300 K was a median 1.0 times the measured one, and 0.7 to 1.6 for eight in ten. Such cells' Young's moduli average about a fifth under the measured ones, so the speeds are probably a tenth low.", "longitudinal_and_transverse_speeds_km_per_s": [5.92, 3.21], "at_300_k_w_per_m_k": 1.1, "at_high_temperature_w_per_m_k": 1.3}, "thermodynamics": {"method": "Our harmonic sums over the same r²SCAN+rVV10 modes of our DFT code, at constant volume.", "known_error": "They weren't checked against measurements. They leave out anharmonicity, expansion, the glass transition and the configurational entropy.", "heat_capacity_j_per_g_k": {"100 K": 0.227, "150 K": 0.353, "200 K": 0.455, "250 K": 0.538, "300 K": 0.604, "400 K": 0.698, "500 K": 0.759, "600 K": 0.799}, "vibrational_entropy_at_300_k_j_per_k_and_mole_of_atoms": 16.1, "zero_point_energy_mev_per_atom": 88.9}, "vibrations": {"method": "Our sums over the same harmonic r²SCAN+rVV10 modes and Allen–Feldman diffusivities of our DFT code, with the cells pooled. A participation ratio is 1 where all atoms share a mode's energy equally.", "known_error": "They weren't checked against measurements. In four cells of various glasses, VASP's wavenumbers agreed within about 5 cm⁻¹ (root mean square). So small a cell describes the lowest band poorly, and overstates a localised mode's participation ratio.", "columns": ["per cent of the modes", "their mean diffusivity in mm²/s", "per cent of the conductivity at 300 K", "their mean participation ratio at Γ", "per cent of the infrared intensity at Γ, by the Born charges of every cell"], "by_wavenumber_per_cm": {"0 to 100": [6.1, 0.764, 17.9, 0.26, 0.6], "100 to 200": [15.2, 0.526, 30.0, 0.36, 3.5], "200 to 300": [14.5, 0.394, 20.1, 0.44, 6.9], "300 to 400": [13.1, 0.3, 12.3, 0.42, 7.2], "400 to 500": [11.9, 0.288, 9.3, 0.41, 11.7], "500 to 600": [8.9, 0.244, 5.0, 0.33, 8.0], "600 to 700": [5.7, 0.186, 2.0, 0.25, 6.0], "700 to 800": [4.8, 0.14, 1.0, 0.18, 7.0], "800 to 900": [4.5, 0.09, 0.5, 0.1, 11.6], "900 to 1000": [7.6, 0.163, 1.1, 0.16, 18.6], "1000 to 1100": [5.3, 0.202, 0.7, 0.12, 12.1], "1100 to 1200": [2.2, 0.205, 0.2, 0.07, 6.0], "1200 to 1300": [0.2, 0.052, 0.0, 0.02, 0.8]}}, "dielectric_response": {"method": "Perturbation theory in r²SCAN+rVV10 by our DFT code, on a shifted 2×2×2 mesh, with the ions' part from the harmonic modes at Γ. One soft mode can dominate that part in a cell, so these are medians over every cell.", "known_error": "These weren't themselves checked against measurements. In 356 oxide cells both constants were a median 2% above those of a method in VASP, whose static constant erred by about 25% against measured oxides. That one was 1.6 to 1.8 times too high for five of nine films with much La or Zr, and only 0.4 to 0.6 of the four highest measured constants, those of Nb₂O₅, SrTa₂O₆, LaLuO₃ and a bismuth borate.", "electronic_dielectric_constant": 2.86, "static_dielectric_constant": 9.71, "mean_born_charges_e": {"Al": 2.77, "O": -1.88, "Si": 3.22, "Y": 3.65}}, "run_times": ["r²SCAN+rVV10 relaxation, perturbation theory with a field and Allen–Feldman sums in our DFT code, 6 runs (96 to 104 atoms): 412 to 497 s each on 16 vCPUs (AMD EPYC)."]}